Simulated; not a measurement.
{"formula": "Zr2CoZn3", "space_group": "R-3m", "property": "Bader charges", "method": {"name": "r²SCAN, with Bader's analysis of the density", "program": "our DFT code", "known_error": "In our tests on over 100 crystals, our DFT code's and VASP's mean charges of an element differed by 0.01 e in the median, and by about 0.3 e at most, in perchlorates, where our DFT code's match a calculation with all the electrons."}, "notes": ["A Bader charge is not an oxidation state: in a salt it's usually smaller, and in an alloy it also counts how the atoms share the space.", "Our own script averages the atoms' charges, and gives any maximum of the density on a bond between two like atoms of a non-metal or metalloid to those atoms.", "Electrons between the atoms, as in an electride, count as an atom's unless the density has a maximum there.", "The remaining notes are on the crystal's structure and ground state.", "r²SCAN puts the magnetic metals Cr, Fe and Co too low in energy beside many of their compounds, so one that has been made can seem unstable, most of all where that element is among its competing phases.", "r²SCAN can give a metal moments that are too large, or that the real one lacks, and can choose the wrong order."], "values": {"mean_charges_e": {"Zr": 1.21, "Co": -0.73, "Zn": -0.56}, "mean_basin_volumes_Å3": {"Zr": 16.1, "Co": 16.3, "Zn": 15.8}}, "structure": {"cell": {"a": 5.111, "c": 12.718}, "sites": [["Zr", "6c", 0, 0, 0.3744], ["Co", "3a", 0, 0, 0], ["Zn", "9d", 0.5, 0, 0.5]], "relaxed_in": "r²SCAN", "starting_structure": "a calculated one from the Alexandria database"}, "ground_state": {"method": "r²SCAN", "program": "our DFT code", "energy_above_hull_meV_per_atom": 48, "magnetic_order": "ferrimagnetic"}, "run_times": {"this_property": ["Our DFT code, r²SCAN single point with Bader charges (6 atoms, 1,024 k-points, spin-polarised): 67 s on 4 vCPUs (Intel Xeon)."]}}